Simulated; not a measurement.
{"formula": "K3TlNp2Se6", "space_group": "C2/m", "property": "magnetic ordering temperature, exchange couplings and magnons", "method": {"name": "r²SCAN linear response, with a classical Monte Carlo", "program": "The DFT code and UppASD 6.0.2", "known_error": "Our tests had too few crystals with such spins to give its error."}, "notes": ["These values belong to the calculated collinear order, which may well not be the real one, and another order would have others.", "The spins are turned slightly, with all the electrons free to relax, and the energy is mapped on E = −Σ J e·e over pairs of unit vectors, so a positive J favours parallel spins.", "The response is on a k-mesh of 54 points, with 252 empty bands and a smearing of 0.05 eV.", "The Curie–Weiss temperature is much rougher than an ordering temperature, and can have the wrong sign where couplings compete.", "With the same couplings, quantum spins S would have mean-field and Curie–Weiss temperatures (S + 1)/S times as large as these classical ones.", "The remaining notes are on the crystal's structure and ground state.", "A partly filled 5f shell has several states in r²SCAN, and a calculation can end in one that is up to 0.1 eV per atom above the lowest, with another gap and another ranking of the magnetic orders.", "The ground state's moments on neptunium are the spins alone, without the orbital moments that spin–orbit coupling brings. The real moments on neptunium, and their order, may be quite different, or they may vanish.", "r²SCAN puts the filled 5f levels of neptunium too high and the empty ones too low, so the real gap may be much wider than r²SCAN's.", "The ground state's band edges weren't searched for again with spin–orbit coupling, so its gap with that may be too wide. The ground state's two gaps alone don't show whether spin–orbit coupling has inverted the bands.", "With spin–orbit coupling a gap in r²SCAN+rVV10 is usually too narrow, unless the bands are inverted, so it needn't be nearer the real one than the gap without.", "r²SCAN+rVV10 can choose the wrong magnetic order, or give one to a crystal that really has none."], "caution": "Some of these results are doubtful; see the notes after them.", "structure": {"cell": {"a": 19.23, "b": 4.279, "c": 9.155, "beta": 103.51}, "sites": [["K", "2a", 0, 0, 0], ["K", "4i", 0.3483, 0, 0.659], ["Tl", "2c", 0, 0, 0.5], ["Np", "4i", 0.331, 0, 0.165], ["Se", "4i", 0.175, 0, 0.6323], ["Se", "4i", 0.1766, 0, 0.0581], ["Se", "4i", 0.4742, 0, 0.2359]], "relaxed_in": "r²SCAN+rVV10", "starting_structure": "a calculated one from the Alexandria database"}, "values": {"neel_temperature_K": null}, "ground_state": {"method": "r²SCAN+rVV10", "program": "dft", "energy_above_hull_meV_per_atom": 31, "magnetic_order": "antiferromagnetic"}, "notes_on_the_results": {"notes": ["Because of the f moments of Np, none of the figures below is given as a value.", "In this calculation it is an insulator, with a gap of 0.46 eV. That is judged on a k-mesh, between whose points so narrow a gap may close. Its spins are Np 3.01 μB, with what they induce around them. Spin–orbit coupling is left out, and the functional describes the f moments of Np badly, so what follows may be far from the truth.", "The chief couplings in meV, each with the first atom's number of such neighbours and how their spins lie: Np–Np +2.69 (2 at 4.28 Å, parallel), +3.57 (2 at 4.36 Å, opposed), −0.12 (2 at 7.46 Å, opposed), −0.25 (1 at 7.83 Å, parallel), −0.03 (2 at 8.88 Å, opposed).", "All of one atom's couplings add up to: Np −2.06 meV. In such a sum each counts as positive where it favours this order. The model fades them out between 7 and 14 Å, and each sum is of the faded ones, though the chief couplings are given whole. In the model, parallel spins lie 6.9 meV per spin below this order, with the structure held.", "Cooled in UppASD, the model ends in another collinear order, 7.2 meV per spin below this order. In that state the Np–Np pairs at 4.36 Å that are opposed in this order have a mean cosine of +1.00, and the Np–Np pairs at 7.83 Å that are parallel in this order have a mean cosine of −1.00.", "In a classical Monte Carlo (UppASD) the cooled state orders at 14 K, against 48 K in mean field. That state isn't the collinear order that was calculated. Couplings from small turns may not hold so far from the calculated order, so they suggest only that turning some spins would lower it. In one direction its order has next to no stiffness, since its layers or chains are hardly coupled or since couplings cancel, and a lone layer or chain of such spins never quite orders. So the Monte Carlo's figure is only an estimate: the temperature at which the order spreads across the finite sample that was simulated, or across one of its layers. Whether and where the real crystal orders would depend on its anisotropy and on quantum fluctuations, which are left out. The Curie–Weiss temperature is +45 K for these classical spins.", "In our tests this response put near neighbours' couplings up to about 4 meV too far in favour of the order that it started from. With couplings as weak as these, that can decide whether the order is stable, and raise its temperature and its magnons' energies and speeds."]}, "run_times": {"this_property": ["r²SCAN single point (24 atoms, 40 k-points, spin-polarised, light settings): 6.5 min on 16 vCPUs (Intel Xeon).", "r²SCAN single point with exchange couplings (24 atoms, 54 k-points, spin-polarised): 19 min on 32 vCPUs (Intel Xeon).", "UppASD, classical Heisenberg Monte Carlo temperature scan with the model's ground state (4 spins and 122 couplings per cell, supercells of some thousands of spins): 42 s on 16 vCPUs (AMD EPYC).", "Together these used 12 vCPU-hours."]}}